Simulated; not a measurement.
{"formula": "Sr(N3)F", "space_group": "P2_1/m", "property": "Bader charges", "method": {"name": "r²SCAN, with Bader's analysis of the density", "program": "our DFT code", "known_error": "In our tests on over 100 crystals, our DFT code's and VASP's mean charges of an element differed by 0.01 e in the median, and by about 0.3 e at most, in perchlorates, where our DFT code's match a calculation with all the electrons."}, "notes": ["Sites are numbered by element in the order of the structure's list, and are given only where an element's atoms differ by 0.05 e or more.", "A Bader charge is not an oxidation state: in a salt it's usually smaller, and in an alloy it also counts how the atoms share the space.", "Our own script averages the atoms' charges, and gives any maximum of the density on a bond between two like atoms of a non-metal or metalloid to those atoms.", "The remaining notes are on the crystal's structure and ground state.", "r²SCAN makes azides too stable beside N₂. So an azide can seem stable though the real one would release energy by giving off N₂.", "The gap in r²SCAN is typically 20 to 30% too narrow, by our tests."], "structure": {"cell": {"a": 5.57, "b": 3.91, "c": 6.723, "beta": 100.08}, "sites": [["Sr", "2e", 0.1685, 0.25, 0.3075], ["N", "2e", 0.1414, 0.25, 0.8831], ["N", "2e", 0.3373, 0.25, 0.8403], ["N", "2e", 0.5307, 0.25, 0.7966], ["F", "2e", 0.8076, 0.25, 0.4714]], "relaxed_in": "r²SCAN", "starting_structure": "a calculated one from the Alexandria database"}, "values": {"mean_charges_e": {"Sr": 1.69, "N": -0.28, "F": -0.85}, "charges_of_unlike_sites_e": {"N1": -0.34, "N2": -0.21, "N3": -0.28}, "mean_basin_volumes_Å3": {"Sr": 17.1, "N": 13.4, "F": 14.9}}, "ground_state": {"method": "r²SCAN", "program": "our DFT code", "energy_above_hull_meV_per_atom": 77, "magnetic_order": "none"}, "run_times": {"this_property": ["Our DFT code, r²SCAN single point with Bader charges (10 atoms, 252 k-points): 12 s on 4 vCPUs (AMD EPYC)."]}}